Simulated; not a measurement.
{"formula": "BaSi2O5", "space_group": "Pnma", "property": "the electronic and static permittivities, Born charges and optical vibrations at Γ", "method": {"name": "the dielectric response, starting from the crystal as relaxed in HSE06", "program": "our DFT code", "run_in": "HSE06", "as_run": ["Our DFT code calculated the response to a field and the vibrations at Γ by perturbation theory in HSE06, for the relaxed crystal. The force constants come from a coarser k-mesh than usual, and are corrected by the change that r²SCAN shows between the two."], "by_quantity": ["birefringence: HSE06, of the electrons alone, at long wavelengths; in size", "refractive index: HSE06, of the electrons alone, at long wavelengths"], "in_general": "Perturbation theory gives the electronic permittivity and, except in most magnets, the Born charges. Where it can't take the ground state's functional, another stands in. Harmonic vibrations give the ions' part. Against measurements, r²SCAN's electronic permittivity was typically 5% off (HSE06's 2%), at worst 31% high or 66% low, and the top frequency 3%. Across 120 crystals, r²SCAN's static permittivity was typically 4% off below 20, and 21% above. Our DFT code gives the electrons' response and force constants. A repeat uses VASP. Our own scripts take slopes where runs give only forces or Berry phases, impose symmetry and sum rules, find the modes, and apply Gonze and Lee's formulas."}, "notes": ["Our DFT code calculated the response to a field and the vibrations at Γ by perturbation theory in HSE06, for the relaxed crystal. The force constants come from a coarser k-mesh than usual, and are corrected by the change that r²SCAN shows between the two."], "values": {"electronic_permittivity": 2.54, "static_permittivity": 8.2, "refractive_index": 1.594, "birefringence": 0.025, "lowest_optical_vibration_at_Γ_in_cm⁻¹": 48, "highest_vibration_at_Γ_without_the_longitudinal_shift_in_cm⁻¹": 1183, "highest_vibration_at_Γ_with_the_longitudinal_shift_in_cm⁻¹": 1183}, "structure": {"cell": {"a": 13.564, "b": 7.717, "c": 4.666}, "sites": [["Ba", "4c", 0.0438, 0.25, 0.2127], ["Si", "8d", 0.1836, 0.5478, 0.6454], ["O", "4c", 0.3379, 0.25, 0.0597], ["O", "8d", 0.0866, 0.0376, 0.7659], ["O", "8d", 0.2188, 0.0507, 0.352]], "relaxed_in": "HSE06", "starting_structure": "a measured one from the Crystallography Open Database"}, "notes_on_the_results": {"notes": ["Electronic permittivity ε∞, with the ions held: 2.57 along a, 2.55 along b and 2.49 along c, with a mean of 2.54. Well below the gap and above the vibrations, the mean gives a refractive index of 1.594, and the birefringence is 0.025.", "Born charges in e, as means over directions: Ba +2.62, Si +3.14, O1 −1.80 (principal values −2.96, −1.37 and −1.08), O2 −1.76 (principal values −2.13, −1.68 and −1.47), O3 −1.79 (principal values −2.79, −1.53 and −1.04).", "Static permittivity, with the ions free and the cell held: 6.62 along a, 9.01 along b and 9.03 along c, with a mean of 8.22. Of the 5.68 that the ions add to the mean, 1.47 comes from the vibration at 101 cm⁻¹ (kinetic energy 49% Ba, 31% O and 20% Si), 1.45 from that at 85 cm⁻¹ (51% Ba, 30% O and 20% Si) and 0.62 from that at 127 cm⁻¹ (57% O, 32% Ba and 11% Si). The polar vibrations' mean frequency, weighted by what each adds and taken over inverse squares, is 116 cm⁻¹.", "Optical vibrations at Γ, without the longitudinal shift, run from 48 to 1183 cm⁻¹, and number 93. The lowest one's kinetic energy is 63% O, 24% Si and 13% Ba, and the highest one's 61% O and 39% Si. With the field that a long polar wave brings, the highest frequency in any direction is 1183 cm⁻¹."]}, "run_times": {"this_calculation": ["Our DFT code, HSE06 DFPT Γ-point phonons with their ground state (32 atoms, 8 k-points): 5.4 min on 16 vCPUs (AMD EPYC).", "Our DFT code, r²SCAN DFPT Γ-point phonons with their ground state, 2 runs (32 atoms): 48 s (24 k-points) and 65 s (8 k-points) on 16 vCPUs (AMD EPYC).", "Our DFT code, HSE06 single point (32 atoms, 6 k-points): 32 s on 16 vCPUs (AMD EPYC).", "Our DFT code, HSE06 DFPT permittivity and Born charges with their ground state (32 atoms, 6 k-points): 8.9 min on 16 vCPUs (AMD EPYC).", "Together these used 4.5 vCPU-hours."]}}